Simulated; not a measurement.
{"material": "amorphous SiO₂/largely crystalline HfO₂ with an oxide layer of 75% Na and 25% Ga", "family": "dipole layers between amorphous silica and largely crystalline hafnia", "design": {"dopant": "Ga", "codopant": "Na", "share": 75}, "added_cations_1e14_per_cm2": {"Ga": 1.81, "Na": 5.44}, "method": "Learned potentials made this structure. NEP89 quenched the two films, and PET-MAD relaxed them, and then, with every mass set to 25 u, melted the middle of the stack at 5000 K, held it at 3200 K for 4.5 ps, cooled it to 1400 K in 9 ps and then to 100 K, and relaxed it. r²SCAN at 500 eV (PAW, Γ point, dipole correction) then relaxed it for up to 12 steps, towards 0.12 eV/Å. Atoms tagged 0 stayed where the potentials put them, and those tagged 2 moved as one body. The undoped stacks' and crystalline oxides' values were calculated beforehand in the DFT code, with the same PAW files. A threshold shift is the vacuum step of a blank, which is the same stack with a layer of HfO₂, less this stack's.", "check_against_measurements": "This method missed its check: for six elements, differences between mean shifts were 0.32 V off, where 0.25 was allowed and predicting no change gives 0.44. That supports a large change's direction, and not its size. The other quantities are unchecked. No measured shift was compared for Ga. No measured shift was compared for Na.", "limits": "There is no silicon channel, gate metal or fixed charge, and the layer was put at the interface by hand. The potentials have no explicit long-range electrostatics. PET-MAD's energies favour large dipoles more than r²SCAN's do, so it probably exaggerates differences between layers. The slab's free faces can set its gap. The melt's height is fixed by an assumed volume for each oxide, which the added thickness mostly repeats.", "note": "This is one small glass. Its step scatters from glass to glass by 0.6 to 1.2 V, depending on the layer, so only the mean of many is a prediction. A state's shares are as the DFT code divides it among the atoms, and another division would give other shares.", "zero_of_the_shifts": "The blank only adds HfO₂ to HfO₂, which should shift nothing, yet its vacuum step lies 0.26 ± 0.05 V from that of the stack with no layer, for an unknown cause. So the zero of these shifts is unsure by about that much, and those from the blank were mostly more negative than the measured ones.", "threshold_shift_of_all_cells_V": {"mean": -1.174, "standard_error": 0.081, "cells": 125, "mean_from_the_stack_with_no_layer": -0.91}, "r2SCAN": {"vacuum_step_hafnia_less_silica_eV": -1.363, "slab_gap_eV": 4.18, "highest_filled_state_shares": {"O": 0.94, "Si": 0.01, "Hf": 0.04, "Ga": 0.0, "Na": 0.0}, "lowest_empty_state_shares": {"O": 0.41, "Si": 0.0, "Hf": 0.59, "Ga": 0.0, "Na": 0.0}, "threshold_shift_V": 0.134, "largest_force_left_eV_per_angstrom": 0.087, "dopants": {"Ga": {"effective_coordination_number": 3.92, "oxygen_bond_angstrom": 1.83, "share_of_its_oxygens_on_Si": 0.12, "share_of_its_oxygens_on_Hf": 0.88}, "Na": {"effective_coordination_number": 4.15, "oxygen_bond_angstrom": 2.471, "share_of_its_oxygens_on_Si": 0.28, "share_of_its_oxygens_on_Hf": 0.76}}, "Si_O_Si_bridges": 46, "oxygens_on_one_Si": 4, "O_O_bonds": 0}, "structure_from_the_learned_potentials": {"cell_angstrom": [10.5, 10.5, 28.0], "elements": "O Si O O Si Si O O O O O Si O Si O Si O O Si O O O O Si Si O Si O Si O Si O O O Si Si O O Si O O O Si O Si O Si Si Si O O O Si Si O O O Si O O O O O O O Si O O O O O O O O O Hf Hf O O O O O O O O Hf O O O O O O O Hf O O O O O O Hf Hf O O O O Hf O Hf Hf O O O Hf Hf O O O O Hf O O O Hf O Hf O O O Hf Hf Hf O Hf O Hf O Hf Hf Hf Hf O O Hf O O Ga O O O Na Na Na Na O Na Ga Na", "tags": "10000011001001100010110110111100101010111001000100110000111000100000101021221112222212211222121221111221111112211112122111212222222222111122111111111111111111", "positions_angstrom": [[8.666, 9.259, 9.453], [5.124, 1.172, 6.044], [5.323, 3.706, 8.382], [8.865, 1.651, 5.747], [7.66, 2.62, 6.266], [10.136, 1.412, 6.717], [8.117, 1.065, 12.093], [3.694, 0.416, 10.422], [8.237, 4.099, 6.014], [4.528, 6.225, 8.388], [9.996, 8.747, 11.694], [8.641, 9.618, 7.874], [7.549, 8.554, 5.022], [3.845, 1.169, 11.899], [3.256, 2.679, 11.717], [0.167, 6.698, 8.408], [8.772, 8.165, 7.172], [3.753, 8.69, 8.849], [2.878, 10.01, 9.293], [9.89, 0.076, 7.595], [9.812, 4.065, 10.062], [5.431, 1.33, 12.325], [0.75, 8.021, 7.612], [9.148, 8.113, 10.509], [0.944, 9.465, 11.623], [2.434, 0.303, 7.908], [6.369, 8.105, 11.099], [7.881, 7.437, 11.217], [2.387, 3.581, 10.718], [3.336, 4.466, 9.8], [5.025, 7.752, 8.433], [9.002, 6.321, 5.204], [6.402, 1.658, 10.022], [10.246, 2.674, 7.746], [9.675, 1.365, 11.703], [6.013, 2.256, 8.579], [0.414, 0.434, 12.191], [3.163, 4.462, 6.985], [10.402, 2.718, 9.34], [1.397, 4.556, 11.601], [6.518, 9.721, 11.332], [3.552, 1.296, 5.664], [1.809, 5.321, 6.682], [3.141, 0.501, 13.159], [9.44, 5.14, 6.232], [1.423, 5.681, 8.235], [2.34, 0.419, 6.298], [10.271, 4.251, 11.621], [8.935, 7.883, 5.563], [7.305, 10.165, 7.149], [1.51, 9.603, 10.094], [10.074, 2.799, 12.36], [4.047, 4.688, 8.377], [1.264, 8.144, 6.063], [5.156, 1.198, 7.682], [0.493, 4.634, 5.962], [6.16, 7.934, 9.508], [6.655, 0.818, 11.391], [9.674, 1.472, 10.077], [9.471, 5.82, 7.709], [0.996, 1.225, 5.892], [10.416, 8.448, 5.159], [9.453, 5.289, 12.493], [2.024, 6.709, 5.816], [6.22, 2.295, 5.554], [6.49, 9.203, 6.101], [7.465, 2.416, 7.87], [5.609, 8.139, 6.957], [10.175, 7.036, 9.873], [2.268, 9.375, 5.776], [1.474, 2.649, 9.755], [5.518, 10.246, 5.367], [4.336, 5.194, 22.928], [0.095, 5.318, 19.334], [6.82, 10.442, 21.16], [8.295, 3.443, 22.547], [9.642, 7.127, 18.851], [8.224, 8.94, 18.878], [5.539, 8.635, 19.339], [1.57, 3.44, 21.161], [4.338, 8.692, 22.924], [6.817, 3.444, 21.164], [9.542, 3.451, 20.96], [4.338, 1.692, 22.925], [4.188, 8.448, 14.825], [5.705, 5.194, 21.455], [4.295, 10.445, 20.968], [5.522, 1.734, 19.322], [3.034, 5.914, 15.482], [1.57, 6.939, 21.163], [1.896, 1.688, 22.975], [9.59, 1.695, 22.913], [5.446, 7.047, 17.175], [0.457, 5.19, 21.446], [8.233, 6.975, 17.322], [7.15, 8.694, 22.976], [1.895, 5.187, 22.976], [2.256, 0.141, 15.911], [7.825, 9.198, 15.813], [8.264, 1.905, 18.438], [1.546, 5.453, 16.707], [0.46, 8.689, 21.444], [4.292, 6.945, 20.969], [6.123, 5.986, 14.86], [0.321, 7.044, 17.141], [0.816, 3.629, 17.342], [6.56, 3.447, 18.723], [2.887, 5.569, 18.251], [9.281, 0.185, 18.869], [0.46, 1.689, 21.443], [7.151, 1.692, 22.974], [5.763, 10.325, 17.271], [0.805, 8.618, 14.954], [1.714, 9.856, 17.619], [9.898, 3.447, 18.721], [1.896, 8.691, 22.975], [0.216, 1.637, 19.351], [6.819, 6.942, 21.165], [1.573, 10.44, 21.158], [9.603, 8.19, 15.798], [1.967, 8.653, 12.531], [6.142, 3.716, 16.873], [9.589, 5.195, 22.92], [7.35, 5.28, 16.251], [9.59, 8.691, 22.916], [8.296, 6.941, 22.548], [4.29, 3.448, 20.97], [9.543, 6.944, 20.959], [7.148, 5.192, 22.978], [3.041, 3.439, 22.554], [8.296, 10.441, 22.545], [5.707, 1.692, 21.453], [9.546, 10.443, 20.959], [3.042, 10.439, 22.551], [0.331, 8.733, 19.314], [2.589, 9.449, 14.329], [2.765, 0.762, 18.492], [4.237, 6.851, 18.818], [3.042, 6.939, 22.554], [5.708, 8.693, 21.453], [4.539, 10.446, 18.825], [8.421, 4.028, 15.219], [8.237, 4.525, 18.276], [6.796, 8.618, 17.477], [5.596, 5.167, 19.342], [3.198, 8.611, 18.229], [4.596, 6.773, 15.44], [8.881, 6.677, 14.797], [0.829, 4.8, 14.867], [10.194, 10.122, 17.192], [1.311, 2.34, 15.268], [1.974, 6.256, 13.316], [7.064, 5.809, 12.783], [2.875, 3.164, 19.04], [5.499, 7.42, 12.192], [7.099, 1.454, 16.17], [9.645, 5.06, 14.332], [6.3, 8.731, 13.948]]}, "structure_after_r2SCAN": {"cell_angstrom": [10.5, 10.5, 28.0], "elements": "O Si O O Si Si O O O O O Si O Si O Si O O Si O O O O Si Si O Si O Si O Si O O O Si Si O O Si O O O Si O Si O Si Si Si O O O Si Si O O O Si O O O O O O O Si O O O O O O O O O Hf Hf O O O O O O O O Hf O O O O O O O Hf O O O O O O Hf Hf O O O O Hf O Hf Hf O O O Hf Hf O O O O Hf O O O Hf O Hf O O O Hf Hf Hf O Hf O Hf O Hf Hf Hf Hf O O Hf O O Ga O O O Na Na Na Na O Na Ga Na", "tags": "10000011001001100010110110111100101010111001000100110000111000100000101021221112222212211222121221111221111112211112122111212222222222111122111111111111111111", "positions_angstrom": [[8.684, 9.257, 9.451], [5.124, 1.172, 6.044], [5.323, 3.706, 8.382], [8.865, 1.651, 5.747], [7.66, 2.62, 6.266], [10.136, 1.412, 6.717], [8.075, 1.148, 12.112], [3.671, 0.412, 10.418], [8.237, 4.099, 6.014], [4.528, 6.225, 8.388], [10.006, 8.73, 11.702], [8.641, 9.618, 7.874], [7.549, 8.554, 5.022], [3.816, 1.22, 11.856], [3.422, 2.767, 11.583], [0.167, 6.698, 8.408], [8.772, 8.165, 7.172], [3.753, 8.69, 8.849], [2.861, 9.998, 9.293], [9.89, 0.076, 7.595], [9.85, 4.138, 10.094], [5.394, 1.19, 12.352], [0.75, 8.021, 7.612], [9.149, 8.113, 10.517], [0.922, 9.507, 11.633], [2.434, 0.303, 7.908], [6.379, 8.158, 11.083], [7.87, 7.453, 11.228], [2.393, 3.621, 10.707], [3.286, 4.541, 9.772], [5.025, 7.752, 8.433], [9.002, 6.321, 5.204], [6.355, 1.742, 10.057], [10.246, 2.674, 7.746], [9.629, 1.443, 11.702], [6.013, 2.256, 8.579], [0.35, 0.481, 12.134], [3.163, 4.462, 6.985], [10.392, 2.778, 9.349], [1.423, 4.55, 11.657], [6.609, 9.772, 11.205], [3.552, 1.296, 5.664], [1.809, 5.321, 6.682], [2.975, 0.761, 13.117], [9.44, 5.14, 6.232], [1.423, 5.681, 8.235], [2.34, 0.419, 6.298], [10.282, 4.315, 11.673], [8.935, 7.883, 5.563], [7.305, 10.165, 7.149], [1.497, 9.591, 10.097], [10.011, 2.867, 12.386], [4.047, 4.688, 8.377], [1.264, 8.144, 6.063], [5.156, 1.198, 7.682], [0.493, 4.634, 5.962], [6.165, 7.914, 9.503], [6.649, 0.851, 11.376], [9.608, 1.563, 10.077], [9.471, 5.82, 7.709], [0.996, 1.225, 5.892], [10.416, 8.448, 5.159], [9.518, 5.399, 12.55], [2.024, 6.709, 5.816], [6.22, 2.295, 5.554], [6.49, 9.203, 6.101], [7.465, 2.416, 7.87], [5.609, 8.139, 6.957], [10.165, 7.033, 9.869], [2.268, 9.375, 5.776], [1.461, 2.667, 9.779], [5.518, 10.246, 5.367], [4.252, 6.099, 23.044], [-0.019, 6.218, 19.454], [6.737, 11.348, 21.276], [8.212, 4.348, 22.663], [9.576, 8.02, 18.908], [8.232, 9.795, 18.828], [5.537, 9.509, 19.44], [1.487, 4.345, 21.278], [4.254, 9.597, 23.041], [6.734, 4.349, 21.281], [9.459, 4.356, 21.076], [4.255, 2.598, 23.041], [4.071, 9.02, 14.833], [5.622, 6.099, 21.571], [4.212, 11.35, 21.084], [5.447, 2.608, 19.447], [2.952, 6.594, 15.586], [1.487, 7.845, 21.28], [1.812, 2.593, 23.091], [9.507, 2.6, 23.03], [5.292, 7.946, 17.269], [0.373, 6.095, 21.563], [8.144, 7.727, 17.372], [7.066, 9.599, 23.092], [1.812, 6.092, 23.093], [2.135, 0.494, 16.017], [7.7, 9.765, 15.733], [8.159, 2.818, 18.669], [1.469, 6.21, 16.816], [0.376, 9.594, 21.56], [4.208, 7.85, 21.085], [6.051, 6.597, 15.053], [0.219, 7.833, 17.166], [0.761, 4.44, 17.568], [6.465, 4.312, 18.867], [2.799, 6.474, 18.353], [9.189, 1.117, 18.985], [0.377, 2.594, 21.56], [7.067, 2.597, 23.091], [5.778, 11.18, 17.367], [0.435, 9.241, 14.766], [1.636, 10.715, 17.868], [9.804, 4.329, 18.904], [1.812, 9.596, 23.091], [0.15, 2.54, 19.51], [6.736, 7.848, 21.281], [1.489, 11.345, 21.274], [9.371, 8.639, 15.684], [1.97, 8.801, 12.599], [6.043, 4.488, 17.016], [9.505, 6.1, 23.037], [7.38, 5.915, 16.331], [9.507, 9.596, 23.032], [8.213, 7.846, 22.664], [4.207, 4.353, 21.086], [9.46, 7.849, 21.075], [7.065, 6.098, 23.094], [2.958, 4.344, 22.67], [8.213, 11.346, 22.661], [5.624, 2.597, 21.569], [9.463, 11.348, 21.075], [2.959, 11.344, 22.667], [0.279, 9.616, 19.372], [2.37, 9.856, 14.379], [2.785, 1.687, 18.466], [4.165, 7.732, 18.949], [2.959, 7.844, 22.67], [5.625, 9.598, 21.569], [4.525, 11.31, 18.909], [8.328, 4.457, 15.35], [8.15, 5.36, 18.33], [6.732, 9.425, 17.497], [5.534, 6.07, 19.462], [3.146, 9.513, 18.523], [4.538, 7.426, 15.577], [8.761, 6.991, 14.835], [0.774, 5.366, 15.04], [10.234, 11.392, 17.361], [0.913, 2.73, 15.956], [2.114, 6.483, 13.326], [7.036, 6.183, 13.028], [2.791, 4.026, 19.142], [5.461, 7.621, 12.218], [6.994, 2.461, 16.153], [9.62, 5.372, 14.4], [5.982, 9.417, 13.762]]}, "run_times": ["melt and quench of 2 cells with the learned potential PET-MAD, 64 runs (158 atoms): 2,685 to 6,241 s each on 4 vCPUs (AMD EPYC, Intel Xeon).", "r²SCAN relaxation, 125 runs (158 atoms): 138 to 780 s each on 16 vCPUs (AMD EPYC, Intel Xeon).", "HSE06 single point, 4 runs (158 atoms): 514 to 1,085 s each on 16 vCPUs (AMD EPYC, Intel Xeon)."]}